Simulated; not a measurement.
{"formula": "Cu2MnTe3", "space_group": "P2_1/m", "property": "Bader charges", "method": {"name": "r²SCAN+rVV10, with Bader's analysis of the density", "program": "our DFT code", "known_error": "In our tests on over 100 crystals, our DFT code's and VASP's mean charges of an element differed by 0.01 e in the median, and by about 0.3 e at most, in perchlorates, where our DFT code's match a calculation with all the electrons."}, "notes": ["Sites are numbered by element in the order of the structure's list, and are given only where an element's atoms differ by 0.05 e or more.", "A Bader charge is not an oxidation state: in a salt it's usually smaller, and in an alloy it also counts how the atoms share the space.", "Our own script averages the atoms' charges, and gives any maximum of the density on a bond between two like atoms of a non-metal or metalloid to those atoms.", "Electrons between the atoms, as in an electride, count as an atom's unless the density has a maximum there.", "The values leave out spin–orbit coupling.", "The remaining notes are on the crystal's structure and ground state.", "r²SCAN+rVV10 can give a metal moments that are too large, or that the real one lacks, and can choose the wrong order."], "values": {"mean_charges_e": {"Cu": 0.11, "Mn": 0.88, "Te": -0.37}, "charges_of_unlike_sites_e": {"Cu1": 0.07, "Cu2": 0.16, "Te1": -0.32, "Te2": -0.37, "Te3": -0.43}, "mean_basin_volumes_Å3": {"Cu": 13.7, "Mn": 12.4, "Te": 33.6}}, "structure": {"cell": {"a": 7.477, "b": 3.785, "c": 10.224, "beta": 103.55}, "sites": [["Cu", "2e", 0.0438, 0.25, 0.4275], ["Cu", "2e", 0.5875, 0.25, 0.0809], ["Mn", "2e", 0.2211, 0.25, 0.7048], ["Te", "2e", 0.5827, 0.25, 0.8266], ["Te", "2e", 0.7176, 0.25, 0.4862], ["Te", "2e", 0.9426, 0.25, 0.1676]], "relaxed_in": "r²SCAN+rVV10", "starting_structure": "a calculated one from the Alexandria database"}, "ground_state": {"method": "r²SCAN+rVV10", "program": "our DFT code", "energy_above_hull_meV_per_atom": 15, "magnetic_order": "ferromagnetic"}, "run_times": {"this_property": ["Our DFT code, r²SCAN+rVV10 single point with Bader charges (12 atoms, 320 k-points, spin-polarised): 86 s on 16 vCPUs (AMD EPYC)."]}}